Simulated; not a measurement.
{"formula": "Ba3Ga2Al3", "space_group": "P6_3/mmc", "property": "phonon-limited electrical resistivity", "method": {"name": "Harmonic phonons and their coupling to the electrons by linear response in r²SCAN, without spin–orbit coupling, and then the Boltzmann equation, whose result our own script scales to the converged plasma energy", "program": "dft", "known_error": "In our tests it gave 0.35 to 1.6 times the measured resistivities of 37 compounds, and typically 0.85 times."}, "notes": ["The mesh of phonons stands for a supercell 12 Å wide. The electrons' smearing of 0.4 eV, with which the phonons were calculated, can hide a weak charge-density wave. For the sums over the Fermi surface, the phonons and their coupling were interpolated onto a much denser mesh.", "The resistivity that is given without an axis is the inverse of the conductivity's mean over directions, the mean free path is a mean too, and the plasma energy a root mean square.", "In our tests on 20 superconductors, λ in r²SCAN was typically 1.5 times the value inferred from experiment."], "caution": "Some of these results are doubtful; see the notes after them.", "structure": {"cell": {"a": 5.917, "c": 14.858}, "sites": [["Ba", "2a", 0, 0, 0], ["Ba", "4f", "1/3", "2/3", 0.1228], ["Ga", "4f", "1/3", "2/3", 0.6133], ["Al", "6h", 0.839, 0.678, 0.25]], "relaxed_in": "r²SCAN", "starting_structure": "a calculated one from the Materials Project"}, "values": {"resistivity_300K_microohm_cm": 96, "resistivity_by_axis_300K_microohm_cm": {"a": 84, "c": 130}, "resistivity_rise_300K_percent_per_K": 0.35, "resistivity_77K_microohm_cm": 18, "resistivity_of_8nm_wire_along_best_of_three_axes_300K_microohm_cm": 110, "current_weighted_mean_free_path_300K_nm": 3.6, "drude_lifetime_300K_fs": 7.1, "electronic_thermal_conductivity_by_wiedemann_franz_300K_W_per_m_K": 7.7, "plasma_energy_eV": 2.7, "plasma_energy_by_axis_eV": {"a": 2.8, "c": 2.5}, "root_mean_square_fermi_speed_1e6_m_per_s": 0.4, "states_of_both_spins_at_fermi_level_per_eV_per_atom": 0.49, "electron_phonon_coupling_lambda": 0.61, "transport_electron_phonon_coupling": 0.63, "phonon_energy_below_which_half_of_the_transport_coupling_lies_meV": 12, "phonon_energy_below_which_half_of_the_resistivity_at_77K_lies_meV": 11}, "ground_state": {"method": "r²SCAN", "program": "dft", "energy_above_hull_meV_per_atom": 0, "magnetic_order": "none"}, "notes_on_the_results": {"notes": ["The density of states is averaged over much less than 0.1 eV, and a mean over that range differs from it.", "In μΩ cm, the resistivity is 1207 times the transport coupling, λ_tr, over the square of the plasma energy in eV, times 0.97 for how fully 300 K excites the phonons, and times 0.94 for the rest: the current favours the states that scatter least, and the bands change within kT of the Fermi level. The rise with temperature and the value at 77 K are by Ziman's formula, which at 77 K lay 10 to 80% above the full Boltzmann equation in our tests.", "The wire is a square one along a, the best of three directions at right angles, whose walls scatter every electron diffusely. Wires in other directions may differ: in our two tests on cubic metals, they gave up to 7% more in NiAl, and about twice as much in ReO₃.", "The mean free path isn't scaled to the converged plasma energy, and its convergence with the mesh for the Fermi surface wasn't checked. With an eighth of the points on the mesh for the Fermi surface, the resistivity comes out within 1%, and changes by up to 4% along single directions, and the wire's differs by 17%. The full mesh's density of states is within 3% of the converged one. The phonons' own mesh wasn't refined. At q = (0, 0, 0.5) and q = (0.5, 0, 0.5) in the reciprocal axes of the cell that is given, where a distortion would double the primitive cell, the phonons are merely interpolated, so an instability there could be missed."]}, "run_times": {"this_property": ["r²SCAN single point (16 atoms, 32 k-points): 6 s on 4 vCPUs (AMD EPYC).", "r²SCAN single point (16 atoms, 324 k-points): 13 s on 16 vCPUs (AMD EPYC).", "r²SCAN relaxation (16 atoms, 147 k-points, 2 steps): 8 s on 16 vCPUs (AMD EPYC).", "r²SCAN DFPT electron–phonon coupling with its ground state, Boltzmann resistivity and Eliashberg equations (16 atoms, 108 k-points, 4-point q-mesh, 2,048-point fine k- and q-mesh): 2.2 h on 60 vCPUs (Intel Xeon).", "Together these used 131 vCPU-hours."]}}